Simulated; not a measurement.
{"formula": "AuSbAs", "space_group": "P2_13", "property": "plasma frequency and Fermi velocity", "method": {"name": "r²SCAN", "program": "The DFT code and BoltzTraP2 26.3.1", "known_error": "In our tests on 28 metals, its plasma frequencies missed the measured ones by 13% in the median and were mostly too high, most of all in the magnets Fe and FeSn, at 1.7 and 2.6 times the measured."}, "notes": ["BoltzTraP2 interpolated the bands from 121 irreducible k-points. The sums over the Fermi surface are at 300 K, without spin–orbit coupling. The plasma frequency is Drude's, unscreened. All electrons are taken to have one mean free path λ, which isn't calculated. Correlations that make electrons heavier are left out."], "structure": {"cell": {"a": 6.493}, "sites": [["Au", "4a", 0.0105, 0.0105, 0.0105], ["Sb", "4a", 0.3808, 0.3808, 0.3808], ["As", "4a", 0.6179, 0.6179, 0.6179]], "relaxed_in": "r²SCAN", "starting_structure": "a calculated one from the Alexandria database"}, "values": {"plasma_frequency_eV": 4.58, "rms_fermi_velocity_1e5_m_per_s": 6.45, "resistivity_times_mean_free_path_1e-16_ohm_m2": 16.5}, "ground_state": {"method": "r²SCAN", "program": "dft", "energy_above_hull_meV_per_atom": 27, "magnetic_order": "none"}, "notes_on_the_results": {"notes": ["On their own k-mesh, these sums have 0.44 states per eV and atom at the Fermi level."]}, "run_times": {"this_property": ["r²SCAN single point with band energies (12 atoms, 250 k-points, bands at 22 k-points): 21 s on 4 vCPUs (AMD EPYC).", "r²SCAN single point with band energies, 4 runs (12 atoms, 250 k-points): from 11 s (bands at 48 k-points) to 50 s (bands at 320 k-points) on 16 vCPUs (AMD EPYC), summing to 2.1 min.", "BoltzTraP2, band interpolation and Boltzmann transport, 3 runs (12 atoms, 4 bands): from 5 s (48 irreducible k-points) to 6 s (22 irreducible k-points) on 4 vCPUs (AMD EPYC), summing to 16 s.", "Together these used 36 vCPU-minutes."]}}